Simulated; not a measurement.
{"series": "W on Si's site in different crystals, at a charge of 0, as a scatterer of heat", "what_changes": "the host, in order of its own conductivity", "about": "These values are gathered from the members' own records, and the series may have further members that aren't given here. A pair of members is compared in the methods that have both. The methods disagree on it if two put it in opposite orders, each by more than any stated margin, and it's otherwise too close to tell if one is within that margin. Signs are counted likewise. A percentage is null where the mean size is within the margin. Agreement between methods doesn't show that they're right.", "quantities": [{"quantity": "the thermal resistivity that 1e20 defects per cm³ add at 300 K, in m K/kW", "methods_and_checks": ["Each value is from VASP's force constants in that method, our T-matrix for one defect, and phono3py's Boltzmann equation, with our own sum over the three lowest branches. HSE06 and PBEsol take part of their force constants from r²SCAN, so the three aren't independent. Scattering by free carriers is left out, and for dopants that give them the measured added resistivity is typically four times r²SCAN's. For other impurities r²SCAN's is typically off by a factor of 1.6, either way. Both missed our pass mark of 1.5. Defects nearly always lower the conductivity, so the tally of signs says little here."], "members": [{"member": "ordered SiGe", "r²SCAN": 18.3, "HSE06": 17.3, "PBEsol": 19.6}, {"member": "Si", "r²SCAN": 13.1, "HSE06": 12.9, "PBEsol": 15.4}, {"member": "4H-SiC", "note": "It's at 2a (0, 0, 0).", "r²SCAN": 5.43, "HSE06": 5.33, "PBEsol": 5.93}, {"member": "3C-SiC", "note": "It's rough in PBEsol, for a reason that its own record gives.", "r²SCAN": 4.15, "HSE06": 4.02, "PBEsol": 4.56}], "agreement": {"all methods": {"on_each_member's_sign": {"agree": 4, "disagree": 0}, "on_each_pair's_order": {"agree": 6, "disagree": 0}}, "HSE06 against r²SCAN": {"on_each_member's_sign": {"agree": 4, "disagree": 0}, "on_each_pair's_order": {"agree": 6, "disagree": 0}, "mean_difference": -0.357, "mean_absolute_difference_as_percent_of_the_mean_size": 3.5, "mean_absolute_difference_in_changes_between_members_as_percent_of_their_mean_size": 5.5}, "PBEsol against r²SCAN": {"on_each_member's_sign": {"agree": 4, "disagree": 0}, "on_each_pair's_order": {"agree": 6, "disagree": 0}, "mean_difference": 1.13, "mean_absolute_difference_as_percent_of_the_mean_size": 11.0, "mean_absolute_difference_in_changes_between_members_as_percent_of_their_mean_size": 12.9}}}, {"quantity": "the fall in the conductivity, as a mean over directions, at 300 K with 1e20 defects per cm³, in per cent", "methods_and_checks": ["Each value is from VASP's force constants in that method, our T-matrix for one defect, and phono3py's Boltzmann equation, with our own sum over the three lowest branches. HSE06 and PBEsol take part of their force constants from r²SCAN, so the three aren't independent. Scattering by free carriers is left out, and for dopants that give them the measured added resistivity is typically four times r²SCAN's. For other impurities r²SCAN's is typically off by a factor of 1.6, either way. Both missed our pass mark of 1.5. Defects nearly always lower the conductivity, so the tally of signs says little here."], "members": [{"member": "ordered SiGe", "r²SCAN": 70.0, "HSE06": 69.8, "PBEsol": 67.8}, {"member": "Si", "r²SCAN": 67.6, "HSE06": 68.4, "PBEsol": 66.2}, {"member": "4H-SiC", "note": "It's at 2a (0, 0, 0).", "r²SCAN": 69.1, "HSE06": 70.8, "PBEsol": 71.1}, {"member": "3C-SiC", "note": "It's rough in PBEsol, for a reason that its own record gives.", "r²SCAN": 66.4, "HSE06": 67.5, "PBEsol": 67.9}], "agreement": {"margin": 1.0, "all methods": {"on_each_member's_sign": {"agree": 4, "disagree": 0}, "on_each_pair's_order": {"agree": 3, "disagree": 1, "too_close_to_tell": 2}}, "HSE06 against r²SCAN": {"on_each_member's_sign": {"agree": 4, "disagree": 0}, "on_each_pair's_order": {"agree": 4, "disagree": 0, "too_close_to_tell": 2}, "mean_difference": 0.85, "mean_absolute_difference_as_percent_of_the_mean_size": 1.4, "mean_absolute_difference_in_changes_between_members_as_percent_of_their_mean_size": 48.8}, "PBEsol against r²SCAN": {"on_each_member's_sign": {"agree": 4, "disagree": 0}, "on_each_pair's_order": {"agree": 3, "disagree": 1, "too_close_to_tell": 2}, "mean_difference": -0.025, "mean_absolute_difference_as_percent_of_the_mean_size": 2.6, "mean_absolute_difference_in_changes_between_members_as_percent_of_their_mean_size": 126.0}}}, {"quantity": "the guest's mean stiffness against being moved alone, as a change in per cent from that of the atom that it replaces", "methods_and_checks": ["Each value is from VASP's force constants in that method, our T-matrix for one defect, and phono3py's Boltzmann equation, with our own sum over the three lowest branches. HSE06 and PBEsol take part of their force constants from r²SCAN, so the three aren't independent. Scattering by free carriers is left out, and for dopants that give them the measured added resistivity is typically four times r²SCAN's. For other impurities r²SCAN's is typically off by a factor of 1.6, either way. Both missed our pass mark of 1.5."], "members": [{"member": "ordered SiGe", "r²SCAN": 24.0, "HSE06": 19.0, "PBEsol": 29.0}, {"member": "Si", "r²SCAN": 19.0, "HSE06": 15.0, "PBEsol": 23.0}, {"member": "4H-SiC", "note": "It's at 2a (0, 0, 0).", "r²SCAN": -4.0, "HSE06": -5.0, "PBEsol": -3.0}, {"member": "3C-SiC", "note": "It's rough in PBEsol, for a reason that its own record gives.", "r²SCAN": -10.0, "HSE06": -14.0, "PBEsol": -13.0}], "agreement": {"margin": 2.0, "all methods": {"on_each_member's_sign": {"agree": 4, "disagree": 0}, "on_each_pair's_order": {"agree": 6, "disagree": 0}}, "HSE06 against r²SCAN": {"on_each_member's_sign": {"agree": 4, "disagree": 0}, "on_each_pair's_order": {"agree": 6, "disagree": 0}, "mean_difference": -3.5, "mean_absolute_difference_as_percent_of_the_mean_size": 24.6, "mean_absolute_difference_in_changes_between_members_as_percent_of_their_mean_size": 9.6}, "PBEsol against r²SCAN": {"on_each_member's_sign": {"agree": 4, "disagree": 0}, "on_each_pair's_order": {"agree": 6, "disagree": 0}, "mean_difference": 1.75, "mean_absolute_difference_as_percent_of_the_mean_size": 22.8, "mean_absolute_difference_in_changes_between_members_as_percent_of_their_mean_size": 21.6}}}]}